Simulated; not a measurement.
{"formula": "KEr(SeO4)2", "space_group": "P-3", "property": "effective masses", "method": {"name": "r²SCAN without spin–orbit coupling or phonons, as the bare bands' conductivity masses, averaged over each edge's carriers at 300 K", "program": "Our DFT code and BoltzTraP2 26.3.1"}, "notes": ["A carrier's mass is the harmonic mean over directions.", "The distance to the next band is the least at one k-point, among the states within 0.1 eV of the edge.", "Real 4f levels, which are left out, can lie within the gap, and then take the place of a band edge.", "Coordinates of k are in the reciprocal axes of the conventional cell.", "The remaining notes are on the crystal's structure and ground state.", "Er is calculated as trivalent, with its 4f electrons held in the core, so their moment and levels are left out. Its PAW file is pslibrary's, regenerated with an added f projector that was set by agreement with VASP.", "The gap in r²SCAN is usually too narrow, but the 4f levels that are left out, above all Pr's and Tb's, can really lie inside a wide gap, and make the real one narrower still."], "caution": "Some of these results are doubtful; see the notes after them.", "values": {"electron_mass_mₑ": 0.61, "electron_masses_by_direction_mₑ": {"in the ab plane": 0.58, "along c": 0.67}, "electron_density_of_states_mass_mₑ": 0.6, "effective_density_of_conduction_states_at_300_K_per_cm3": 1.2e+19, "conduction_bottom_at": "Γ", "distance_to_the_next_conduction_band_eV": 1.31, "hole_mass_mₑ": 11, "hole_masses_by_direction_mₑ": {"in the ab plane": 12, "along c": 9.7}, "hole_density_of_states_mass_mₑ": 15, "effective_density_of_valence_states_at_300_K_per_cm3": 1.4e+21, "valence_top_at": "near k = (0.33, 0.31, 0.12)", "distance_to_the_next_valence_band_eV": 0.0}, "structure": {"cell": {"a": 5.403, "c": 7.873}, "sites": [["K", "1a", 0, 0, 0], ["Er", "1b", 0, 0, 0.5], ["Se", "2d", "1/3", "2/3", 0.2506], ["O", "2d", "1/3", "2/3", 0.046], ["O", "6g", 0.0865, 0.3536, 0.325]], "relaxed_in": "r²SCAN", "starting_structure": "a calculated one from the Alexandria database"}, "ground_state": {"method": "r²SCAN", "program": "our DFT code", "energy_above_hull_meV_per_atom": 0, "magnetic_order_without_4f_moments": "none"}, "notes_on_the_results": {"on_the_method": {"known_error": "We have no test on bands as narrow as its holes', whose masses depend strongly on the functional, and whose real carriers often hop as small polarons."}}, "run_times": {"this_property": ["Our DFT code, r²SCAN single point with band energies, 2 runs (12 atoms, 48 k-points): 11 s (bands at 1 k-point) and 16 s (bands at 52 k-points) on 4 vCPUs (Intel Xeon).", "Our DFT code, r²SCAN single point with band energies, 4 runs (12 atoms, 48 k-points): from 7 s (bands at 112 k-points) to 20 s (bands at 286 k-points) on 16 vCPUs (Intel Xeon), summing to 55 s.", "BoltzTraP2, band interpolation and Boltzmann transport (12 atoms, 6 bands, 414 irreducible k-points): 6 s on 4 vCPUs (AMD EPYC).", "Together these used 17 vCPU-minutes."]}}